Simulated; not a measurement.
{"title": "C₂H₅* → H* + C₂H₄(g), at two bonded surface atoms (In–C₂H₅ and N–H) on InN(10-10)", "sort": "β-hydride elimination", "process": "epitaxy on InN from the vapour, or its doping, pretreatment or contamination", "equation": "C₂H₅* → H* + C₂H₄(g)", "surface": "InN(10-10): the unreconstructed m-plane. It is clean but for the reacting site. The site is two bonded surface atoms (In and N), of which the first bears C₂H₅ and the second H. In the equation, * marks a group on the surface.", "series": [{"series": "β-hydride elimination, as the crystal changes (reaction: C₂H₅* → H* + C₂H₄(g); face: (10-10); cover of the other sites: none; site: two bonded surface atoms; other atom's group: H)", "what_changes": "the crystal", "here": "InN, at two bonded surface atoms (In–C₂H₅ and N–H)"}], "method": {"slab": "The slab has 6 atomic layers, and was built at the bulk's r²SCAN+rVV10 lattice constants. Its lowest two layers are held, as is the underside's ending of H. The top's reconstruction and cover were chosen, and weren't tested against others. For this record DFT relaxed all but the 48 held atoms of the slab's 120 (In₄₈C₂H₂₂N₄₈), in a periodic cell of 14.15 by 11.41 Å at 90° (1.61 nm²) that is 25 Å high.", "dft": "Plane-wave PAW DFT in our DFT code, with a cutoff of 510 eV (around which the plane waves fade out), a 2×2 mesh of k-points shifted from Γ by 0.5 and 0.5 of a step, Gaussian smearing of 0.02 eV and a dipole correction. Each gas is one molecule in a box, at the same cutoff. Structures were converged on r²SCAN+rVV10's own forces, to 0.03 eV/Å unless a doubt says otherwise, by our optimiser, in which a learned potential only chooses the next point. Each energy is then a single point with a search for lower electronic states, magnetic ones included. The values in HSE06-D3(BJ), rev-vdW-DF2 and RPBE are such single points on r²SCAN+rVV10's structures, and not those methods' own minima or saddles. RPBE has no dispersion term, so can put a state that dispersion binds, as it does a large adsorbed molecule, far too high.", "search": "Paths were searched with the potential PET-MAD (PET-MAD-S 1.6, learned from r²SCAN without spin), with D3(BJ) added. From 4 choices of reacting atoms it relaxed 97 poses with the bonds half made, tried to climb from 8 of them to saddles, and drove the bonds from 10 other starts, and found 14 paths, repeats included. The choices were of these sorts: the group's β H atom goes to the In atom that bore the alkyl; the group's β H atom goes to a surface N atom that is three or more bonds from its site; the group's β H atom goes to a surface In atom that is two bonds from its site. 3 of the lowest paths were then tried in DFT. The record gives one that runs downhill from the gas if there is one, and otherwise the lowest, preferring those without side reactions. Each saddle has a negative curvature in DFT, and was followed down on both sides. A lower path, or another reaction altogether, may exist.", "zero_point_terms": "They are harmonic, from the vibrations of 16 atoms at and around the reacting bonds, with all the others held. Each is for r²SCAN+rVV10's own states, and needn't suit a method whose value is between others.", "warnings": "The optimiser's points go through the program's interface for dynamics, which can warn of a trajectory's energy whenever the search jumps to an unrelated structure. A real change of electronic state at a given structure shows against its single point, and is then listed as a doubt."}, "known_errors": ["Too few measurements were found to check this sort of step. Against 2 barriers to ethylene's leaving from ethyl groups on Si(001), with and without Ge, with zero-point terms added and the lowest of our mechanisms for each, r²SCAN+rVV10 was off by 0.06 eV on average (3% of their mean size), and too high in 1. On the same structures the error was 0.17 eV (9%) in HSE06-D3(BJ), 0.16 eV (8%) in rev-vdW-DF2, 0.59 eV (31%) in RPBE. Both references rest on desorption peaks with an assumed prefactor, and are uncertain by about 15%.", "In 94 random steps of this kind, a second search with two to four times the tries found a path more than 0.1 eV lower, or one with no barrier, in 6, where barriers averaged 1.0 eV. Six slower ones hadn't ended, and neither search can find a mechanism that wasn't among its routes.", "On our structures, mostly of non-metals, VASP's single points repeated 133 of r²SCAN+rVV10's barriers to 0.008 eV on average (1% of their mean size), and 159 reaction energies to 0.012 eV (1%). A finer k-mesh moved such values by under 0.01 eV on average (under 1%), and by 0.17 eV at most.", "Energies are electronic ones, extrapolated to no smearing, with no zero-point, thermal or entropy terms and no spin–orbit coupling. They hold for this slab and coverage, and the slab's size wasn't varied for this case."], "reacting_bonds": {"site_and_mechanism": "the group's β H atom goes to a surface N atom that is three or more bonds from its site", "bonds_to_form": ["H118–N14"], "bonds_to_break": ["C115–H118"], "bonds_free_to_break_or_stay": ["In2–C115", "In2–C114"]}, "outcome": "One saddle was found on the path.", "values": [{"quantity": "barrier", "definition": "The energy of the saddle less that of the surface before the step.", "eV": {"r²SCAN+rVV10": 1.16, "HSE06-D3(BJ)": 1.34, "rev-vdW-DF2": 0.98, "RPBE": 1.04}, "agreement": "The slab's 3 methods with dispersion span 0.36 eV, or 31% of r²SCAN+rVV10's value.", "zero_point_term_to_add_eV": {"r²SCAN+rVV10": -0.19}}, {"quantity": "reverse barrier", "definition": "The energy of the saddle less that of the path's end.", "eV": {"r²SCAN+rVV10": 1.07, "HSE06-D3(BJ)": 1.12, "rev-vdW-DF2": 1.1, "RPBE": 1.05}, "agreement": "The slab's 3 methods with dispersion span 0.05 eV, or 5% of r²SCAN+rVV10's value.", "zero_point_term_to_add_eV": {"r²SCAN+rVV10": -0.16}}, {"quantity": "reaction energy", "definition": "The energy of the products apart less that of the surface before the step. It's negative where the step releases energy. The surface after was relaxed from this path's end, and may not be in its lowest form.", "eV": {"r²SCAN+rVV10": 0.61, "HSE06-D3(BJ)": 0.76, "rev-vdW-DF2": 0.36, "RPBE": -0.01}, "agreement": "The slab's 3 methods with dispersion agree on the sign, and span 0.40 eV, or 66% of r²SCAN+rVV10's value.", "zero_point_term_to_add_eV": {"r²SCAN+rVV10": -0.08}}, {"quantity": "reaction energy before anything leaves", "definition": "The energy of the path's end less that of the surface before the step.", "eV": {"r²SCAN+rVV10": 0.09, "HSE06-D3(BJ)": 0.22, "rev-vdW-DF2": -0.11, "RPBE": -0.01}, "agreement": "The slab's 3 methods with dispersion disagree on the sign, and span 0.33 eV.", "zero_point_term_to_add_eV": {"r²SCAN+rVV10": -0.03}}, {"quantity": "desorption energy of what leaves", "definition": "The energy of the products apart less that of the path's end. It includes the surface's relaxation afterwards, and no barrier to it was searched for.", "eV": {"r²SCAN+rVV10": 0.53, "HSE06-D3(BJ)": 0.55, "rev-vdW-DF2": 0.48, "RPBE": 0.0}, "agreement": "The slab's 3 methods with dispersion agree on the sign, and span 0.07 eV, or 13% of r²SCAN+rVV10's value.", "zero_point_term_to_add_eV": {"r²SCAN+rVV10": -0.05}}], "rate_constants": {"about": "log₁₀ of rates in s⁻¹ over one saddle at one site, by harmonic transition-state theory. Each takes its method's energies, and r²SCAN+rVV10's quantum vibrations of the atoms that the zero-point terms cover, with those under 50 cm⁻¹ raised to that. The spread is that of the methods with dispersion. It isn't the whole error, since tunnelling, other paths, anharmonic motion and the other atoms' entropy are left out. None is given where a barrier is too low for the theory, or from a molecule that the method binds by under 3kT. They haven't been checked against measurements, and aren't rates of growth or etching.", "tables": [{"of": "From the surface before the step over the saddle.", "rates": [{"celsius": 400, "log10_per_second": {"r²SCAN+rVV10": 5.9, "HSE06-D3(BJ)": 4.6, "rev-vdW-DF2": 7.2, "RPBE": 6.8}, "spread_in_decades": 2.6}, {"celsius": 550, "log10_per_second": {"r²SCAN+rVV10": 7.3, "HSE06-D3(BJ)": 6.2, "rev-vdW-DF2": 8.4, "RPBE": 8.1}, "spread_in_decades": 2.2}, {"celsius": 700, "log10_per_second": {"r²SCAN+rVV10": 8.3, "HSE06-D3(BJ)": 7.4, "rev-vdW-DF2": 9.2, "RPBE": 8.9}, "spread_in_decades": 1.8}]}, {"of": "Backwards from the path's end over the saddle. The molecule can desorb instead, so this doesn't rank gases by how readily they react.", "rates": [{"celsius": 400, "log10_per_second": {"r²SCAN+rVV10": 5.2, "HSE06-D3(BJ)": 4.8, "rev-vdW-DF2": 5.0, "RPBE": null}, "spread_in_decades": 0.4}, {"celsius": 550, "log10_per_second": {"r²SCAN+rVV10": 6.5, "HSE06-D3(BJ)": 6.1, "rev-vdW-DF2": 6.3, "RPBE": null}, "spread_in_decades": 0.4}, {"celsius": 700, "log10_per_second": {"r²SCAN+rVV10": 7.3, "HSE06-D3(BJ)": 7.1, "rev-vdW-DF2": 7.2, "RPBE": null}, "spread_in_decades": 0.2}]}]}, "notes": ["HSE06-D3(BJ)'s values are less sure, since the program warned of the path's end (gap may close)."], "states": {"about": "All of these are r²SCAN+rVV10's, unless a key names another method. An atom's number is its place in the cell, and a bonded neighbour is any atom within about 1.3 times the sum of the covalent radii, which at a saddle can be a mere contact. Energies count from the surface before the step, with any arriving gas far away. An imaginary wavenumber is from DFT's curvature along a direction that the optimiser's model gave, so its size is a lower limit. Stiff vibrations are the harmonic ones above 1300 cm⁻¹, of the atoms around the reacting bonds alone. Atoms' moments are Hirshfeld's. A slab's gap and edges are those of the whole thin slab at its k-points, surface states and underside included, so they aren't the material's own. Those points omit Γ, so they can overstate even the slab's gap, and serve only to compare states. Where a molecule has no bound empty level, its LUMO is a state of its box. The dipole is the whole cell's, and is positive where its positive end is on top.", "in_order": [{"state": "the surface before the step", "is": "a minimum", "energy_eV": 0.0, "lengths_Å": {"H118–N14": 3.53, "C115–H118": 1.1, "In2–C115": 3.07, "In2–C114": 2.18}, "bonded_neighbours_Å": {"In2": "N23 2.18, N22 2.19, N6 2.20, C114 2.18", "N14": "In10 2.03, In19 2.11, In18 2.11", "C114": "H119 1.09, H120 1.09, C115 1.53, In2 2.18", "C115": "H116 1.10, H118 1.10, H117 1.10, C114 1.53", "H118": "C115 1.10"}, "bader_charges_e": {"In2": 1.46, "N14": -1.44, "C114": -0.3, "C115": 0.03, "H118": -0.01}, "gap_eV": {"r²SCAN+rVV10": 1.23, "HSE06-D3(BJ)": 1.85}, "band_edges_from_the_vacuum_eV": {"r²SCAN+rVV10": {"highest_filled": -5.26, "lowest_empty": -4.03}, "HSE06-D3(BJ)": {"highest_filled": -5.62, "lowest_empty": -3.77}}, "dipole_e_Å": 0.66}, {"state": "the path's start", "is": "a minimum", "energy_eV": 0.0, "lengths_Å": {"H118–N14": 3.48, "C115–H118": 1.1, "In2–C115": 3.07, "In2–C114": 2.18}}, {"state": "the saddle", "is": "a saddle", "energy_eV": 1.16, "lengths_Å": {"H118–N14": 1.34, "C115–H118": 1.32, "In2–C115": 3.14, "In2–C114": 2.23}, "angles_deg": {"C115–H118–N14": 176}, "imaginary_wavenumber_per_cm": 2018, "bonded_neighbours_Å": {"In2": "N23 2.17, N22 2.17, N6 2.19, C114 2.23", "N14": "H118 1.34, In10 2.08, In18 2.17, In19 2.17", "C114": "H120 1.09, H119 1.09, C115 1.48, In2 2.23", "C115": "H116 1.09, H117 1.09, H118 1.32, C114 1.48", "H118": "C115 1.32, N14 1.34"}, "bader_charges_e": {"In2": 1.46, "N14": -1.36, "C114": -0.3, "C115": -0.13, "H118": 0.29}, "moments_muB": {"cell": 0.0, "C115": 0.23, "N14": 0.18}, "gap_eV": {"r²SCAN+rVV10": 0.09, "HSE06-D3(BJ)": 0.18}, "dipole_e_Å": 0.81}, {"state": "the path's end", "is": "a minimum", "energy_eV": 0.09, "lengths_Å": {"H118–N14": 1.02, "C115–H118": 2.63, "In2–C115": 2.87, "In2–C114": 2.78}, "bonded_neighbours_Å": {"In2": "N23 2.10, N22 2.10, N6 2.12", "N14": "H118 1.02, In18 2.16, In19 2.16, In10 2.21", "C114": "H120 1.08, H119 1.09, C115 1.34", "C115": "H117 1.09, H116 1.09, C114 1.34", "H118": "N14 1.02"}, "bader_charges_e": {"In2": 1.5, "N14": -1.4, "C114": -0.09, "C115": -0.09, "H118": 0.33}, "moments_muB": {"cell": 0.0, "In10": 0.29}, "gap_eV": {"r²SCAN+rVV10": 0.32, "HSE06-D3(BJ)": 0.43}, "dipole_e_Å": 1.1}, {"state": "the surface after the step", "is": "a minimum", "lengths_Å": {"H118–N14": 1.02}, "stiff_vibrations_per_cm": [3430, 3431], "bonded_neighbours_Å": {"In2": "N22 2.17, N23 2.17, N6 2.18", "N14": "H118 1.02, In19 2.17, In18 2.17, In10 2.18", "H118": "N14 1.02"}, "bader_charges_e": {"In2": 1.12, "N14": -1.4, "H118": 0.34}, "moments_muB": {"cell": 0.0, "In2": -0.42, "In10": 0.42}, "gap_eV": {"r²SCAN+rVV10": 0.65, "HSE06-D3(BJ)": 0.92}, "band_edges_from_the_vacuum_eV": {"r²SCAN+rVV10": {"highest_filled": -4.57, "lowest_empty": -3.92}, "HSE06-D3(BJ)": {"highest_filled": -4.6, "lowest_empty": -3.68}}, "dipole_e_Å": 0.7}, {"state": "the leaving gas", "is": "a molecule of C₂H₄", "stiff_vibrations_per_cm": [1384, 1472, 1684, 3121, 3138, 3196, 3225], "bonded_neighbours_Å": {"C114": "H119 1.08, H120 1.08, C115 1.32", "C115": "H116 1.08, H117 1.08, C114 1.32"}, "bader_charges_e": {"C114": -0.03, "C115": -0.03}, "homo_lumo_gap_eV": {"r²SCAN+rVV10": 6.24, "HSE06-D3(BJ)": 7.1}}]}, "structures": {"about": "Positions in Å of the reacting groups and the atoms that hold them, with the vacuum along +z. The slab is periodic in its plane, so two bonded atoms may be printed a cell apart. The minima and saddles are r²SCAN+rVV10's.", "the path's start": "In2 5.32 2.75 14.97; N6 5.31 4.95 14.75; In10 5.31 -2.68 14.50; N14 5.31 -0.67 14.79; In18 3.53 0.00 13.88; In19 7.08 0.00 13.86; N22 3.58 2.16 13.80; N23 7.04 2.15 13.77; C114 5.68 2.18 17.04; C115 7.17 1.98 17.30; H116 7.75 2.89 17.09; H117 7.39 1.73 18.34; H118 7.58 1.16 16.69; H119 5.28 2.96 17.70; H120 5.13 1.26 17.23", "the saddle": "In2 5.31 2.78 14.93; N6 5.31 4.96 14.77; In10 5.31 -2.72 14.51; N14 5.31 -0.66 14.79; In18 3.49 0.01 13.83; In19 7.13 0.01 13.82; N22 3.57 2.16 13.78; N23 7.04 2.16 13.79; C114 5.28 2.03 17.03; C115 5.40 0.55 17.15; H116 6.37 0.20 17.50; H117 4.58 0.06 17.67; H118 5.34 -0.09 15.99; H119 6.11 2.57 17.49; H120 4.34 2.42 17.42", "the path's end": "In2 5.32 2.87 14.60; N6 5.30 4.99 14.73; In10 5.31 -2.93 15.00; N14 5.31 -0.73 14.75; In18 3.48 -0.06 13.81; In19 7.13 -0.06 13.81; N22 3.54 2.11 13.80; N23 7.09 2.11 13.78; C114 5.76 3.06 17.34; C115 5.68 1.73 17.21; H116 6.56 1.14 16.97; H117 4.75 1.20 17.37; H118 5.30 -0.39 15.71; H119 6.69 3.60 17.22; H120 4.89 3.65 17.61"}, "run_times": ["relaxations with the learned potential PET-MAD and D3(BJ) (120 atoms): 53 s on 8 vCPUs (AMD EPYC).", "search for the step's paths with the learned potential PET-MAD and D3(BJ) (120 atoms): 1,392 s on 16 vCPUs (Intel Xeon).", "r²SCAN+rVV10 relaxation in our DFT code, with the learned potential PET-MAD choosing the steps, 2 runs (114 to 120 atoms): 123 to 835 s each on 16 vCPUs (Intel Xeon).", "r²SCAN+rVV10 single point in our DFT code, with a search for lower electronic states, 8 runs (114 to 120 atoms): 172 to 1,547 s each on 16 vCPUs (AMD EPYC, AMD EPYC 9755, Intel Xeon, Intel Xeon 6975P-C).", "r²SCAN+rVV10 search for saddles and their ends in our DFT code, with the learned potential PET-MAD choosing the steps, 2 runs (120 atoms): 1,774 to 8,745 s each on 16 vCPUs (Intel Xeon).", "r²SCAN+rVV10 relaxation of a molecule in our DFT code, with the learned potential PET-MAD choosing the steps (6 atoms): 33 s on 8 vCPUs (Intel Xeon).", "r²SCAN+rVV10 single point of a molecule in our DFT code, with a search for lower electronic states (6 atoms): 50 s on 8 vCPUs (Intel Xeon).", "rev-vdW-DF2 single point of a molecule in our DFT code, with a search for lower electronic states (6 atoms): 15 s on 8 vCPUs (AMD EPYC).", "RPBE single point of a molecule in our DFT code, with a search for lower electronic states (6 atoms): 9 s on 8 vCPUs (AMD EPYC).", "HSE06-D3(BJ) single point of a molecule in our DFT code, with a search for lower electronic states (6 atoms): 16 s on 8 vCPUs (AMD EPYC).", "rev-vdW-DF2 single point in our DFT code, with a search for lower electronic states (120 atoms): 288 s on 16 vCPUs (AMD EPYC 9755).", "RPBE single point in our DFT code, with a search for lower electronic states (120 atoms): 92 s on 16 vCPUs (AMD EPYC).", "HSE06-D3(BJ) single point in our DFT code, with a search for lower electronic states (120 atoms): 1,166 s on 16 vCPUs (AMD EPYC).", "rev-vdW-DF2 single points on 3 structures in our DFT code, with a search for lower electronic states (120 atoms): 1,362 s on 16 vCPUs (Intel Xeon).", "RPBE single points on 3 structures in our DFT code, with a search for lower electronic states (120 atoms): 558 s on 16 vCPUs (AMD EPYC).", "HSE06-D3(BJ) single points on 3 structures in our DFT code, with a search for lower electronic states (120 atoms): 145 s on one H100.", "r²SCAN+rVV10 force constants by finite differences in our DFT code, 4 runs (114 to 120 atoms): 3,847 to 16,078 s each on 16 vCPUs (AMD EPYC, Intel Xeon).", "r²SCAN+rVV10 force constants by finite differences in our DFT code (6 atoms): 77 s on 8 vCPUs (AMD EPYC)."]}